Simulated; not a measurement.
{"formula": "Co2Se2BrCl", "space_group": "Pmm2", "property": "a calculation that gave no result", "of": {"calculation": "magnetocrystalline anisotropy", "settings": {"functional": "r2SCAN", "self-consistent": false}}, "method": {"name": "magnetocrystalline anisotropy, for the crystal as relaxed in r²SCAN+rVV10", "program": "dft"}, "notes": ["The remaining notes are on the crystal's structure and ground state.", "Without a U, r²SCAN+rVV10 can turn an insulating oxide or halide with moments into a metal."], "caution": "The crystal's structure or ground state is in some doubt; see the notes after the results.", "structure": {"cell": {"a": 3.422, "b": 4.716, "c": 7.397}, "sites": [["Co", "1a", 0, 0, 0], ["Co", "1d", 0.5, 0.5, 0.2804], ["Se", "1b", 0, 0.5, 0.0656], ["Se", "1c", 0.5, 0, 0.2141], ["Br", "1b", 0, 0.5, 0.5058], ["Cl", "1c", 0.5, 0, 0.7947]], "relaxed_in": "r²SCAN+rVV10", "starting_structure": "a calculated one, made by putting other elements into a structure from the Materials Project or the Crystallography Open Database and relaxing it with the learned potential PET-OMat"}, "ground_state": {"method": "r²SCAN+rVV10", "program": "dft", "energy_above_hull_meV_per_atom": 112, "magnetic_order": "ferromagnetic", "kind_of_order_is_decided_in_this_method": false}, "notes_on_the_results": {"notes": ["The anisotropy is not settled, since the spins' response to spin–orbit coupling could not be solved.", "The remaining notes are on the crystal's structure and ground state.", "The magnetic order is undecided, since the lowest states are too close to rank with confidence. DFT often gives a metal weak moments that the real one lacks, so this one's may not be real."]}, "run_times": {"this_calculation": ["r²SCAN single point with force-theorem magnetic anisotropy, stopped by an error (6 atoms, 440 k-points, spin-polarised): 1.9 min on 16 vCPUs (Intel Xeon)."]}}